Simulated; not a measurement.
{"formula": "Ti8Zn", "space_group": "I4/mmm", "property": "relaxed structure and formation energy", "method": {"name": "r²SCAN", "program": "dft", "known_error": "On alloys and other crystals with few anions or none in our tests, it missed measured formation enthalpies by 0.05 eV per atom and volumes by 1.5% on average. Its competing phases and elements may have used any of our builds. Put on one zero, their energies agreed within 0.13 meV per atom in nine of ten, but about one magnetic run in fifty ended in another state."}, "notes": ["A learned potential took the relaxation's first steps, and DFT finished it. No distortion of lower symmetry was looked for, except any that an order of spins or orbitals brings, so the crystal may be unstable against one.", "The hull is built from a list of measured and predicted phases of these elements, in the same method. Most of those were relaxed by a learned potential and then loosely by DFT, which in a few left the potential's cell as it was.", "In our tests the cohesive energies of 22 transition metals missed by 0.4 eV per atom on average, and a compound carries its elements' errors in proportion.", "The states at the Fermi level are averaged over about 0.1 eV.", "A label such as Ti1 counts that element's sites, in the structure's order.", "The formation energy is relative to ω-Ti (lower in r²SCAN than its usual form) and hcp Zn.", "Our list of phases has no other structure of this formula, so none was compared."], "caution": "Some of these results are doubtful; see the notes after them.", "values": {"formation_energy_eV_per_atom": -0.007, "energy_above_hull_meV_per_atom": 53, "cohesive_energy_eV_per_atom": 4.33, "band_gap_eV": 0.0, "states_at_fermi_level_per_eV_per_atom": 0.78, "unenhanced_sommerfeld_coefficient_mJ_per_K2_per_mol_of_atoms": 1.83, "density_g_per_cm3": 4.87, "volume_Å3_per_atom": 16.97, "magnetic_order": "antiferromagnetic", "kind_of_order_is_decided_in_this_method": true, "net_moment_μB_per_formula_unit": 0.0, "dimensions_of_bonding": 3, "is_polar": false, "nearest_neighbours_Å": {"Ti–Ti": 2.86, "Ti–Zn": 2.87}, "neighbours": {"Ti1": "2 Zn at 2.87 Å and 10 Ti (2 at 2.88, 6 at 2.89 and 2 at 2.90 Å) [cuboctahedron]", "Ti2": "11 Ti (5 at 2.86, 4 at 2.89 and 2 at 2.90 Å) and 1 Zn at 2.92 Å [cuboctahedron]", "Zn": "12 Ti (8 at 2.87 and 4 at 2.92 Å) [cuboctahedron]"}, "lowest_mixture_of_other_formulas": [{"formula": "Ti", "share_of_atoms": 0.667}, {"formula": "Ti2Zn", "space_group": "I4/mmm", "share_of_atoms": 0.333, "formation_energy_eV_per_atom": -0.18, "structure_is_from": "the Materials Project"}], "energy_above_that_mixture_meV_per_atom": 53}, "structure": {"cell": {"a": 8.702, "c": 4.034}, "sites": [["Ti", "8h", 0.3337, 0.3337, 0], ["Ti", "8i", 0.3355, 0, 0], ["Zn", "2a", 0, 0, 0]], "relaxed_in": "r²SCAN", "before_relaxation": {"source": "a calculated one from the Alexandria database", "space_group": "I4/mmm", "cell": {"a": 8.736, "c": 3.984}, "sites": [["Ti", "8h", 0.3326, 0.3326, 0], ["Ti", "8i", 0.3349, 0, 0], ["Zn", "2a", 0, 0, 0]]}}, "notes_on_the_results": {"notes": ["The relaxed crystal is itself among the listed phases, one from Alexandria.", "DFT often gives a metal weak moments that the real one lacks, so this one's may not be real."]}, "run_times": {"relaxation_and_ground_state": ["The learned potential PET-MAD, first guess at the structure, which DFT may not use (9 atoms): 11 s on 4 vCPUs (AMD EPYC).", "r²SCAN single point, 11 runs: from 8 s (9 atoms, 192 k-points, light settings) to 58 s (18 atoms, 96 k-points, spin-polarised, light settings) on 4 vCPUs (AMD EPYC), summing to 4.5 min.", "r²SCAN single point, 2 runs (spin-polarised): 26 s (18 atoms, 96 k-points, light settings) and 38 s (9 atoms, 576 k-points) on 16 vCPUs.", "r²SCAN relaxation, 3 runs (9 atoms, 320 k-points): from 7 s (5 steps) to 31 s (spin-polarised, 5 steps) on 16 vCPUs (AMD EPYC), summing to 46 s.", "r²SCAN single point with band energies (9 atoms, 576 k-points, bands at 231 k-points, spin-polarised): 45 s on 16 vCPUs (AMD EPYC).", "Together these used 60 vCPU-minutes."]}}